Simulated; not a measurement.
{"formula": "SrCrTeO6", "space_group": "P312", "property": "effective masses", "method": {"name": "r²SCAN without spin–orbit coupling or phonons, as the bare bands' conductivity masses, averaged over each edge's carriers at 300 K", "program": "The DFT code and BoltzTraP2 26.3.1", "known_error": "We have no test on magnets or on bands as narrow as its electrons' and holes', whose masses depend strongly on the functional, and whose real carriers often hop as small polarons."}, "notes": ["A carrier's mass is the harmonic mean over directions.", "The distance to the next band is the least at one k-point, among the states within 0.1 eV of the edge.", "The masses are averaged over magnetic domains.", "The moments are held in their order, which a real crystal may have lost at 300 K. Another order, even of nearly the same energy, can halve or double a heavy mass.", "The magnetic cell is 4 times as large as the crystal's primitive cell. That folds the bands, so the next band can be the same one, brought from another wavevector.", "The remaining notes are on the crystal's structure and ground state.", "r²SCAN can choose the wrong magnetic order, or give one to a crystal that really has none."], "caution": "Some of these results are doubtful; see the notes after them.", "structure": {"cell": {"a": 5.118, "c": 5.395}, "sites": [["Sr", "1a", 0, 0, 0], ["Cr", "1d", "1/3", "2/3", 0.5], ["Te", "1f", "2/3", "1/3", 0.5], ["O", "6l", 0.002, 0.3846, 0.7002]], "relaxed_in": "r²SCAN", "starting_structure": "a calculated one, made by putting other elements into a structure from the Materials Project or the Crystallography Open Database and relaxing it with the learned potential PET-OMat"}, "values": {"electron_mass_mₑ": 34, "electron_masses_by_direction_mₑ": {"in the ab plane": 41, "along c": 26}, "electron_density_of_states_mass_mₑ": 13, "effective_density_of_conduction_states_at_300_K_per_cm3": 1.2e+21, "distance_to_the_next_conduction_band_of_its_spin_eV": 0.0, "hole_mass_mₑ": 42, "hole_masses_by_direction_mₑ": {"in the ab plane": 39, "along c": 49}, "hole_density_of_states_mass_mₑ": 20, "effective_density_of_valence_states_at_300_K_per_cm3": 2.2e+21, "distance_to_the_next_valence_band_of_its_spin_eV": 0.0}, "ground_state": {"method": "r²SCAN", "program": "dft", "energy_above_hull_meV_per_atom": 13, "magnetic_order": "antiferromagnetic"}, "notes_on_the_results": {"notes": ["The gap of these bands, 0.95 eV, is well under HSE06's, 2.92, but HSE06 can overstate the gaps of such compounds, so either may be the nearer.", "The remaining notes are on the crystal's structure and ground state.", "In its magnetic order, a distortion strains the crystal by up to 1.2% and shifts atoms by up to 0.08 Å, which is averaged out in the structure that is given.", "Without a U, the gap in r²SCAN of a compound with moments on an open d shell can be several times too narrow."]}, "run_times": {"this_property": ["r²SCAN single point with band energies, 5 runs (36 atoms, 98 k-points, spin-polarised): from 52 s (bands at 1 k-point) to 7.0 min (bands at 320 k-points) on 16 vCPUs (AMD EPYC), summing to 18 min.", "BoltzTraP2, band interpolation and Boltzmann transport (36 atoms, 12 bands, 85 irreducible k-points): 6 s on 4 vCPUs (AMD EPYC).", "Together these used 4.7 vCPU-hours."]}}